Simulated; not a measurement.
{"series": "SiH2OC(CH3)(CHC(CH3)(O))*, on the clean faces of conductors", "what_changes": "the face", "about": "These values are gathered from the members' own records, and the series may have further members that aren't given here. A pair of members is compared in the methods that have both. The methods disagree on it if two put it in opposite orders, each by more than any stated margin, and it's otherwise too close to tell if one is within that margin. Signs are counted likewise. A percentage is null where the mean size is within the margin. Agreement between methods doesn't show that they're right.", "quantities": [{"quantity": "the energy of 5 CH4(g) + 2 H2O(g) + SiH4(g) → SiH2OC(CH3)(CHC(CH3)(O))* + 9.5 H2(g), in eV", "methods_and_checks": ["Plane-wave PAW DFT. rev-vdW-DF2 made the structures and vibrations, from starts that learned potentials proposed, and r²SCAN+rVV10, optB88-vdW and RPBE are single points on those structures. optB88-vdW is close kin to rev-vdW-DF2, so their agreement shows little, and RPBE has no dispersion, so it binds large fragments too weakly. A star marks what is adsorbed. Each fragment is alone in its cell on a clean face, where a film that grows is crowded and rough. Energies are electronic, with no zero-point energy unless they say so. Against 9 binding energies of H, O and small molecules on Ru, Rh and Ir, derived from measurements, the mean absolute error was 0.33 eV (29% of the mean size) in rev-vdW-DF2, 0.49 (43%) in r²SCAN+rVV10, 0.33 (29%) in optB88-vdW and 0.29 (25%) in RPBE. In rev-vdW-DF2, all of them were too strong. RPBE's error is mostly that of NH₃ and two alkanes, which it binds too weakly or not at all. In rev-vdW-DF2, 7 differences between them of over 0.2 eV (0.61 on average) were 25% off, and 100% had the right sign. So rev-vdW-DF2 missed our pass mark (0.2 eV and 25%, with differences under 50% off and 85% right in sign). Trends between faces are barely tested. No measured case had a halogen, a precursor or a large ligand, or was on Mo or a compound."], "members": [{"member": "Co(0001)", "rev-vdW-DF2": 2.44, "r²SCAN+rVV10": 2.93, "optB88-vdW": 2.51, "RPBE": 5.82}, {"member": "CoSi(100)", "rev-vdW-DF2": 2.02, "r²SCAN+rVV10": 2.32, "optB88-vdW": 2.07, "RPBE": 4.91}, {"member": "CoSi₂(110)", "rev-vdW-DF2": 2.56, "r²SCAN+rVV10": 2.7, "optB88-vdW": 2.57, "RPBE": 5.49}, {"member": "CoSi₂(111)", "rev-vdW-DF2": 3.22, "r²SCAN+rVV10": 3.39, "optB88-vdW": 3.23, "RPBE": 5.97}, {"member": "CsCl-type RuSi(110)", "rev-vdW-DF2": 3.04, "r²SCAN+rVV10": 3.61, "optB88-vdW": 2.99, "RPBE": 5.95}, {"member": "Cu(111)", "rev-vdW-DF2": 4.1, "r²SCAN+rVV10": 4.35, "optB88-vdW": 3.88, "RPBE": 6.66}, {"member": "Ir(100)", "rev-vdW-DF2": 1.65, "r²SCAN+rVV10": 1.75, "optB88-vdW": 1.62, "RPBE": 4.77}, {"member": "Ir(111)", "note": "It has a pose 0.74 eV lower in rev-vdW-DF2 that counts as broken, though its Si–H distance is only 2.19 Å, so its energy depends on where a bond is taken to end. In DFT 2 of its 6 starts didn't stay whole, and the lowest of those became SiHOC(CH3)(CHC(CH3)(O))* + H*, so this minimum may be a high and short-lived one, whose energy is no guide to how strongly the face binds it.", "rev-vdW-DF2": 2.35, "r²SCAN+rVV10": 2.48, "optB88-vdW": 2.31, "RPBE": 5.43}, {"member": "Ir(211)", "note": "It has a pose 0.67 eV lower in rev-vdW-DF2 that counts as broken, though its Si–H distance is only 2.13 Å, so its energy depends on where a bond is taken to end. In DFT 1 of its 7 starts didn't stay whole, and the lowest of those became SiHOC(CH3)(CHC(CH3)(O))* + H*, so this minimum may be a high and short-lived one, whose energy is no guide to how strongly the face binds it.", "rev-vdW-DF2": 1.43, "r²SCAN+rVV10": 1.59, "optB88-vdW": 1.32, "RPBE": 4.13}, {"member": "IrSi(011)", "note": "In DFT 1 of its 3 starts didn't stay whole, and the lowest of those became SiHOC(CH3)(CHC(CH3)(O))* + H*, so this minimum may be a high and short-lived one, whose energy is no guide to how strongly the face binds it.", "rev-vdW-DF2": 1.58, "r²SCAN+rVV10": 1.74, "optB88-vdW": 1.54, "RPBE": 4.29}, {"member": "MnP-type RhSi(011)", "rev-vdW-DF2": 1.95, "r²SCAN+rVV10": 2.29, "optB88-vdW": 1.84, "RPBE": 4.68}, {"member": "Mo(110)", "rev-vdW-DF2": 1.03, "r²SCAN+rVV10": 1.3, "optB88-vdW": 1.05, "RPBE": 4.18}, {"member": "Mo(111)", "note": "In DFT 1 of its 5 starts didn't stay whole, and the lowest of those became acac* + SiH2*, so this minimum may be a high and short-lived one, whose energy is no guide to how strongly the face binds it.", "rev-vdW-DF2": 0.44, "r²SCAN+rVV10": 0.57, "optB88-vdW": 0.52, "RPBE": 3.39}, {"member": "Mo(321)", "rev-vdW-DF2": 0.32, "r²SCAN+rVV10": 0.42, "optB88-vdW": 0.52, "RPBE": 3.54}, {"member": "Ni(111)", "note": "In DFT 2 of its 5 starts didn't stay whole, and the lowest of those became SiHOC(CH3)(CHC(CH3)(O))* + H*, so this minimum may be a high and short-lived one, whose energy is no guide to how strongly the face binds it.", "rev-vdW-DF2": 2.52, "r²SCAN+rVV10": 2.74, "optB88-vdW": 2.53, "RPBE": 5.82}, {"member": "NiSi(010)", "note": "In DFT 1 of its 5 starts didn't stay whole, and the lowest of those became CH3CCHC(CH3)O* + SiH2O*, so this minimum may be a high and short-lived one, whose energy is no guide to how strongly the face binds it.", "rev-vdW-DF2": 1.84, "r²SCAN+rVV10": 1.97, "optB88-vdW": 1.88, "RPBE": 4.83}, {"member": "NiSi(111)", "rev-vdW-DF2": 2.43, "r²SCAN+rVV10": 2.7, "optB88-vdW": 2.34, "RPBE": 5.42}, {"member": "NiSi₂(111)", "rev-vdW-DF2": 3.08, "r²SCAN+rVV10": 3.46, "optB88-vdW": 2.82, "RPBE": 5.61}, {"member": "Pt(111)", "note": "In DFT 1 of its 5 starts didn't stay whole, and the lowest of those became SiHOC(CH3)(CHC(CH3)(O))* + H*, so this minimum may be a high and short-lived one, whose energy is no guide to how strongly the face binds it.", "rev-vdW-DF2": 2.5, "r²SCAN+rVV10": 2.63, "optB88-vdW": 2.36, "RPBE": 5.52}, {"member": "PtSi(011)", "note": "In DFT 1 of its 5 starts didn't stay whole, and the lowest of those became SiHOC(CH3)(CHC(CH3)(O))* + H*, so this minimum may be a high and short-lived one, whose energy is no guide to how strongly the face binds it.", "rev-vdW-DF2": 2.37, "r²SCAN+rVV10": 2.66, "optB88-vdW": 2.19, "RPBE": 4.98}, {"member": "Rh(100)", "note": "In DFT 1 of its 5 starts didn't stay whole, and the lowest of those became SiHOC(CH3)(CHC(CH3)(O))* + H*, so this minimum may be a high and short-lived one, whose energy is no guide to how strongly the face binds it.", "rev-vdW-DF2": 1.98, "r²SCAN+rVV10": 2.1, "optB88-vdW": 1.9, "RPBE": 5.11}, {"member": "Rh(211)", "note": "In DFT 5 of its 6 starts didn't stay whole, and the lowest of those became SiOC(CH3)(CHC(CH3)(O))* + 2 H*, so this minimum may be a high and short-lived one, whose energy is no guide to how strongly the face binds it.", "rev-vdW-DF2": 1.4, "r²SCAN+rVV10": 1.45, "optB88-vdW": 1.46, "RPBE": 4.47}, {"member": "Ru(0001)", "rev-vdW-DF2": 1.44, "r²SCAN+rVV10": 1.55, "optB88-vdW": 1.52, "RPBE": 4.77}, {"member": "Ru(10-11)", "note": "In DFT 5 of its 6 starts didn't stay whole, and the lowest of those became SiOC(CH3)(CHC(CH3)(O))* + 2 H*, so this minimum may be a high and short-lived one, whose energy is no guide to how strongly the face binds it.", "rev-vdW-DF2": 1.46, "r²SCAN+rVV10": 1.61, "optB88-vdW": 1.54, "RPBE": 4.69}, {"member": "Ru(10-15)", "note": "In DFT 1 of its 5 starts didn't stay whole, and the lowest of those became SiOC(CH3)(CHC(CH3)(O))* + 2 H*, so this minimum may be a high and short-lived one, whose energy is no guide to how strongly the face binds it.", "rev-vdW-DF2": 0.72, "r²SCAN+rVV10": 0.76, "optB88-vdW": 0.88, "RPBE": 4.11}, {"member": "ScSi(010)", "rev-vdW-DF2": 1.88, "r²SCAN+rVV10": 2.51, "optB88-vdW": 1.56, "RPBE": 4.59}], "agreement": {"margin": 0.05, "all methods but RPBE": {"on_each_member's_sign": {"agree": 26, "disagree": 0}, "on_each_pair's_order": {"agree": 284, "disagree": 14, "too_close_to_tell": 27}}, "all methods": {"on_each_member's_sign": {"agree": 26, "disagree": 0}, "on_each_pair's_order": {"agree": 273, "disagree": 28, "too_close_to_tell": 24}}, "r²SCAN+rVV10 against rev-vdW-DF2": {"on_each_member's_sign": {"agree": 26, "disagree": 0}, "on_each_pair's_order": {"agree": 295, "disagree": 9, "too_close_to_tell": 21}, "mean_difference": 0.224, "mean_absolute_difference_as_percent_of_the_mean_size": 11.3, "mean_absolute_difference_in_changes_between_members_as_percent_of_their_mean_size": 16.4}, "optB88-vdW against rev-vdW-DF2": {"on_each_member's_sign": {"agree": 26, "disagree": 0}, "on_each_pair's_order": {"agree": 298, "disagree": 2, "too_close_to_tell": 25}, "mean_difference": -0.0308, "mean_absolute_difference_as_percent_of_the_mean_size": 4.9, "mean_absolute_difference_in_changes_between_members_as_percent_of_their_mean_size": 14.3}, "RPBE against rev-vdW-DF2": {"on_each_member's_sign": {"agree": 26, "disagree": 0}, "on_each_pair's_order": {"agree": 289, "disagree": 15, "too_close_to_tell": 21}, "mean_difference": 2.98, "mean_absolute_difference_as_percent_of_the_mean_size": 149.5, "mean_absolute_difference_in_changes_between_members_as_percent_of_their_mean_size": 30.1}}}]}